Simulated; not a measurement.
{"formula": "Ca2HfTiO6", "space_group": "P2_1/c", "property": "lattice thermal conductivity", "of": {"temperature_K": 300}, "method": {"name": "the phonons' Boltzmann equation with three-phonon, four-phonon and isotope scattering, and wave-like tunnelling between branches, on forces from r²SCAN", "program": "The DFT code, phono3py 4.13 and FourPhonon 1.3, with our own scripts for the force constants", "known_error": "In our test of r²SCAN near 300 K on 44 crystals that are bonded in three dimensions, it lay typically 13% above single crystals' measured values and 50% above polycrystals', and one in ten was off by a factor of 2."}, "notes": ["Hf and Ti are ordered here on sites with like surroundings, over which a real sample may mix them at random. The conductivity is the ordered model's. Scattering by disorder is left out, so the disordered alloy's may be several times lower, above all where it mixes unlike masses.", "The conductivity is a mean over directions, for the perfect lattice as it is at 0 K, whether or not that survives to this temperature.", "The force constants were fitted to the forces in 70 randomly displaced supercells, with Born charges found by perturbation theory with r²SCAN.", "The strongest bonds set the cubic forces' share, which says little of a loosely held atom.", "The carriers' medians are weighted by the heat that each mode carries, and that of the free path needn't be the product of the other two. These medians follow whichever modes still carry the heat, so more scattering can raise them.", "Branches are counted from the lowest at each wavevector.", "The phonons' mesh has 315 wavevectors, and a listed mode's share of the heat is that of all its equivalent wavevectors together. The modes nearest Γ also stand for the longer waves that the mesh misses, so their shares, and those of the lowest frequencies, depend on the mesh.", "Tunnelling between branches is in the conductivity, and is left out of the shares of the heat and of the medians.", "Wavevectors q are in the reciprocal axes of the conventional cell.", "The values leave out spin–orbit coupling.", "The remaining notes are on the crystal's structure and ground state.", "In a wide-gap oxide of Ti, V, Nb, Ta, Mo or W, the gap in r²SCAN is typically 0 to 15% below the measured edge of absorption, by our tests."], "values": {"conductivity_W_per_m_K": 4.1, "conductivity_by_axis_W_per_m_K": {"a": 4.2, "b": 3.9, "c": 4.0}, "isotopically_pure_conductivity_W_per_m_K": 4.1, "conductivity_in_100_nm_grains_W_per_m_K": 3.2, "conductivity_by_axis_within_one_100_nm_grain_W_per_m_K": {"a": 3.2, "b": 3.1, "c": 3.1}, "frequency_below_which_heat_is_carried_in_100_nm_grains_cm-1": {"50%": 87, "90%": 287}, "percent_of_heat_by_the_lowest_three_branches_in_100_nm_grains": 60, "lattice_thermal_diffusivity_mm2_per_s": 1.5, "isochoric_heat_capacity_MJ_per_m3_K": 2.75, "heat_carriers": {"median_free_path_nm": 25, "median_speed_km_per_s": 3.3, "median_lifetime_ps": 6.1, "percent_of_heat_capacity_that_carries_half_the_heat": 0.57}, "frequency_below_which_heat_is_carried_cm-1": {"50%": 75, "90%": 247}, "percent_of_heat_by_frequency_cm-1": {"0 to 50": 22, "50 to 100": 47, "100 to 150": 11, "150 to 200": 7, "200 to 250": 4, "250 to 300": 3, "300 to 350": 2, "over 350": 5}, "percent_of_heat_by_branch": {"1": 24, "2": 20, "3": 25, "4": 3, "5": 3, "6": 2, "7 to 60": 23}, "modes_that_carry_the_most_heat": [{"branch": 3, "at": "q = (1/9, 0, 0)", "equivalent_wavevectors": 2, "frequency_cm-1": 59, "speed_km_per_s": 6.7, "lifetime_ps": 18, "percent_of_heat": 4.5}, {"branch": 3, "at": "q = (1/9, 0, −1/5)", "equivalent_wavevectors": 2, "frequency_cm-1": 56, "speed_km_per_s": 6.8, "lifetime_ps": 15, "percent_of_heat": 3.7}, {"branch": 3, "at": "q = (0, 1/7, 0)", "equivalent_wavevectors": 2, "frequency_cm-1": 62, "speed_km_per_s": 6.8, "lifetime_ps": 10, "percent_of_heat": 3.1}, {"branch": 3, "at": "q = (0, 0, 1/5)", "equivalent_wavevectors": 2, "frequency_cm-1": 64, "speed_km_per_s": 7.1, "lifetime_ps": 10, "percent_of_heat": 2.9}, {"branch": 3, "at": "q = (0, 1/7, 1/5)", "equivalent_wavevectors": 4, "frequency_cm-1": 87, "speed_km_per_s": 6.1, "lifetime_ps": 7.2, "percent_of_heat": 2.7}, {"branch": 3, "at": "q = (1/9, 1/7, −1/5)", "equivalent_wavevectors": 4, "frequency_cm-1": 83, "speed_km_per_s": 6.1, "lifetime_ps": 6.6, "percent_of_heat": 2.5}, {"branch": 3, "at": "q = (1/9, 1/7, 0)", "equivalent_wavevectors": 4, "frequency_cm-1": 86, "speed_km_per_s": 6.3, "lifetime_ps": 6.1, "percent_of_heat": 2.4}, {"branch": 1, "at": "q = (0, 0, 1/5)", "equivalent_wavevectors": 2, "frequency_cm-1": 32, "speed_km_per_s": 3.6, "lifetime_ps": 30, "percent_of_heat": 2.2}], "heat_capacity_weighted_anharmonic_linewidth_percent_of_frequency": 2.6, "cubic_forces_at_classical_thermal_displacements_percent_of_harmonic": 15, "four_phonon_percent_of_heat_carrying_phonons_scattering": 8, "tunnelling_percent_of_conductivity": 15}, "structure": {"cell": {"a": 5.458, "b": 5.6, "c": 9.501, "beta": 124.85}, "sites": [["Ca", "4e", 0.2618, 0.0479, 0.7501], ["Hf", "2a", 0, 0, 0], ["Ti", "2d", 0.5, 0, 0.5], ["O", "4e", 0.1656, 0.0288, 0.2572], ["O", "4e", 0.2587, 0.6991, 0.0477], ["O", "4e", 0.3524, 0.2117, 0.0489]], "relaxed_in": "r²SCAN", "starting_structure": "a calculated one from the Alexandria database"}, "ground_state": {"method": "r²SCAN", "program": "dft", "energy_above_hull_meV_per_atom": 12, "magnetic_order": "none"}, "notes_on_the_results": {"notes": ["The conductivity would be 8% higher without four-phonon scattering, and unchanged in the relaxation-time approximation.", "Our own correction for the longest sound waves, which phono3py's mesh samples poorly, gives 15% of the conductivity.", "The grains' walls are taken to scatter every phonon. The conductivity in grains includes 0.63 W/(m K) of tunnelling, which was calculated again with the walls' scattering added to the modes' widths. The values by axis within one grain include tunnelling.", "Tunnelling isn't calculated again for the mean values without four-phonon scattering and with one isotope of each element, but is held at 0.63 W/(m K).", "By the fitted force constants, the lowest optical mode at Γ is 95 cm⁻¹, moving the atoms mostly along a, with 71% of its kinetic energy on Hf, 13% on O and 10% on Ca; and the lowest mode of the waves that double the cell, at q = (0, 0, 1/2), is 71 cm⁻¹, moving the atoms mostly along a, with 58% of its kinetic energy on Hf, 17% on O, 15% on Ca and 10% on Ti. A mode can be low because its atoms are heavy, so these shares needn't show which atom is held most loosely.", "A separate calculation of its harmonic spectrum, by frozen waves, found no imaginary mode at its own wavevectors."]}, "run_times": {"this_property": ["Drawing of randomly displaced supercells: 3 s on 4 vCPUs (AMD EPYC).", "r²SCAN single point, 68 runs: from 8 s (60 atoms, 2×2×2 k-mesh) to 29 s (100 atoms, 2×2×2 k-mesh) on 16 vCPUs (AMD EPYC), summing to 18 min.", "r²SCAN single point, 6 runs (60 atoms, 6 k-points): 17 to 22 s each on 4 vCPUs (Intel Xeon), summing to 2.0 min.", "r²SCAN DFPT permittivity and Born charges with their ground state (20 atoms, 36 k-points, further k-points of its own for the field's response): 22 s on 16 vCPUs (AMD EPYC).", "phono3py and FourPhonon, phonon Boltzmann transport with three-phonon scattering and randomly sampled four-phonon processes, after a fit of force constants to given forces (20 atoms, 315 three-phonon q-points): 5.6 min on 16 vCPUs (AMD EPYC).", "Together these used 6.5 vCPU-hours."]}}